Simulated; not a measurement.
{"formula": "AlNbO4", "space_group": "C2/m", "property": "barrier to an ion's migration", "of": {"ion": "O", "charge": -2, "mechanism": "vacancy", "path": "the easiest"}, "method": {"name": "HSE06 in a supercell, on paths from nudged elastic bands in the learned potential PET-MAD", "program": "The DFT code, with UPET 0.3.1 and ASE 3.30 for the paths", "known_error": "In our tests on 21 barriers of charged defects in insulators, nearly all of them vacancies, HSE06 missed the measured one by 0.16 eV on average and was too low in 17, where r²SCAN missed by 0.13 eV."}, "notes": ["The barrier is the least energy, above the lowest form of one isolated vacancy, at which the hops that were found join into an endless path. The energy to make the vacancy, its binding to other defects, and zero-point motion are left out.", "The supercell has 72 atoms and repeats every 9.3 Å, with the crystal's lattice held. The vacancy is made by removing O²⁻, against a uniform background charge, so no polaron goes with it. The lattice is r²SCAN's, and HSE06's own could give another barrier. The potential has no notion of charge, so its own energies may be those of another charge.", "The potential's own values come from structures that the learned potential PET-MAD relaxed and DFT didn't. The potential was trained on r²SCAN, and has no notion of charge.", "HSE06 samples the supercell's whole zone with one special k-point.", "An element's sites are numbered in the order in which the structure lists them.", "Fixed settings of the search for hops, unless a run says otherwise: BFGS relaxes the defect's forms to 0.015 eV/Å or for 150 steps, whichever comes first. A band starts with 5 to 9 images between its ends, and has springs of 1 eV/Å² and the improved tangent. FIRE moves it to 0.3 eV/Å or for 25 steps, and then, with its top image climbing and looser limits for the others, to 0.04 eV/Å or for 80 steps. A band that passes a resting place is split there. A top image that hasn't settled is then moved on its own, by BFGS. A hop is given up if its ends relax to other places, if over 0.12 eV/Å is left on its top image, or if an atom jumps over 2.2 Å between images. In a larger cell BFGS relaxes each form and saddle to 0.01 eV/Å or for 110 steps, with a saddle kept from moving along its band. Any band still running 120 minutes into the search is stopped, and so is any relaxation at 180 minutes.", "Fixed settings of DFT's correction of a hop: it takes up to 10 quasi-Newton steps, which start from the potential's force constants and move no atom over 0.2 Å. They end once the next is predicted to change the energy by under 0.02 eV, or 0.06 after the last that is allowed, and that change is added. A saddle whose first forces reach 0.15 eV/Å (rms) is also tested by a step off it, if any step is left. HSE06 takes its own such steps after the semilocal functional's, from that one's geometry and force constants wherever it has settled the cell.", "The remaining notes are on the crystal's structure and ground state.", "In a wide-gap oxide of Ti, V, Nb, Ta, Mo or W, the gap in r²SCAN is typically 0 to 15% below the measured edge of absorption, by our tests."], "caution": "Some of these results are doubtful; see the notes after them.", "values": {"barrier_eV": 0.86, "path_crosses_the_crystal": "along b", "hops_calculated_in_DFT": [{"between": "O3 and O3", "length_Å": 2.58, "saddle_above_the_lowest_form_eV": 0.86}, {"between": "O3 and O4", "length_Å": 2.49, "saddle_above_the_lowest_form_eV": 0.9}], "energy_above_the_lowest_form_eV": {"O2": 0.0, "O3": 0.04}, "neighbours_of_the_moving_ion": {"at_the_limiting_saddle": "2 Al at 1.72 Å and 4 O at 2.50 to 2.55 Å", "nearest_other_atom_there": "Nb at 2.90 Å", "nearest_Al_there_had_they_not_moved": "1.46 Å", "nearest_Al_when_it_is_on_its_lattice_site": "3 at 1.93 to 1.97 Å"}, "by_the_learned_potential_alone": {"barrier_without_size_correction_eV": 0.91, "energies_along_the_limiting_hop_without_size_correction_eV": [0.0, 0.24, 0.69, 0.91, 0.56, 0.18, 0.01], "limiting_hop_bows_by_Å": 0.1}}, "structure": {"cell": {"a": 12.135, "b": 3.766, "c": 6.482, "beta": 107.77}, "sites": [["Al", "4i", 0.2021, 0, 0.3235], ["Nb", "4i", 0.1047, 0, 0.7369], ["O", "4i", 0.0572, 0, 0.3624], ["O", "4i", 0.1409, 0, 0.0265], ["O", "4i", 0.2631, 0, 0.6418], ["O", "4i", 0.3575, 0, 0.2964]], "relaxed_in": "r²SCAN", "starting_structure": "a calculated one from the Materials Project"}, "ground_state": {"method": "r²SCAN", "program": "dft", "energy_above_hull_meV_per_atom": 0, "magnetic_order": "none"}, "notes_on_the_results": {"notes": ["As the potential relaxes it in this supercell, without DFT, the vacancy is lowest at O3. It is 0.22 eV higher at O2, 0.82 eV higher at O1 and 0.86 eV higher at O4.", "The barrier isn't corrected for the strain between the defect and its periodic copies, which is often worth 0.1 eV. The potential's correction, from a cell of 288 atoms (14.8 Å), wasn't applied, since the potential is too far from HSE06 here. By a sum over point charges, the charge's interaction with its copies makes the barrier too high by about 0.5 eV divided by the static permittivity, which wasn't calculated.", "For comparison, r²SCAN by the DFT code puts the limiting saddle 0.81 eV above the same form of the vacancy, in the same supercell, where HSE06 has 0.86.", "On the vacancy as r²SCAN had relaxed it, HSE06 found forces of 0.31 eV/Å (rms), and took 1 step, which moved atoms by up to 0.03 Å. On the saddle as r²SCAN had relaxed it, HSE06 found forces of 0.31 eV/Å (rms), and took 2 steps, which moved atoms by up to 0.06 Å.", "HSE06's barrier was sought only for the easiest path. In the semilocal functional, the easiest path takes 0.84 eV, and joining hops into one network in all three directions takes 1.77 eV, by a calculation that rests partly on structures which only the potential relaxed.", "In the supercell the potential has 0.91 eV for the saddle that limits its own easiest path, and on the same structures, with no atom moved, a second potential, PET-OMat, has 1.04 eV.", "The search follows a limited number of forms and hops, and can miss a lower path. Of 25 candidate hops, 9 were followed to a saddle."]}, "run_times": {"this_property": ["HSE06 single point, 12 runs: from 7 s (12 atoms, 30 k-points) to 36 s (71 atoms, 1 k-point, charged cell) on 16 vCPUs (AMD EPYC), summing to 5.5 min.", "r²SCAN single point, 11 runs: from 5 s (12 atoms, 30 k-points) to 17 s (71 atoms, 1 k-point, charged cell) on 4 vCPUs (AMD EPYC), summing to 2.4 min.", "The learned potential PET-MAD, relaxations and nudged elastic bands for a vacancy's hops (71 atoms, at least 9 paths, minima and saddles relaxed again with 287 atoms): 9.8 min on 16 vCPUs (AMD EPYC).", "The learned potential PET-MAD, finite-difference Hessian to precondition DFT's steps, 4 runs (71 atoms): 65 to 70 s each on 4 vCPUs (AMD EPYC), summing to 4.5 min.", "Together these used 4.5 vCPU-hours."]}}